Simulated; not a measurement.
{"formula": "Ag3(PO4)2", "space_group": "P1", "property": "altermagnetism and spin splitting", "method": {"name": "r²SCAN", "program": "dft", "known_error": "Its classing of a given order agreed with a second analysis for all 137 antiferromagnets in our tests, so it is as sure as the calculated order and structure."}, "notes": ["These values belong to the calculated collinear order, which may well not be the real one, and another order would have others.", "The remaining notes are on the crystal's structure and ground state.", "r²SCAN can choose the wrong magnetic order, or give one to a crystal that really has none."], "caution": "The crystal's structure or ground state is in some doubt; see the notes after the results.", "values": {"is_altermagnet": false, "largest_spin_moment_within_a_sphere_μB": 0.35}, "structure": {"cell": {"a": 5.703, "b": 5.78, "c": 5.816, "alpha": 85.1, "beta": 83.94, "gamma": 84.74}, "sites": [["Ag", "1a", 0, 0, 0], ["Ag", "1a", 0.2454, 0.4762, 0.2244], ["Ag", "1a", 0.5534, 0.7105, 0.6893], ["P", "1a", 0.0397, 0.5059, 0.7184], ["P", "1a", 0.4972, 0.9719, 0.1852], ["O", "1a", 0.1399, 0.3511, 0.9226], ["O", "1a", 0.2566, 0.5985, 0.5587], ["O", "1a", 0.3047, 0.1059, 0.3354], ["O", "1a", 0.3547, 0.8181, 0.0328], ["O", "1a", 0.6415, 0.1354, 0.0147], ["O", "1a", 0.6655, 0.8057, 0.3203], ["O", "1a", 0.8876, 0.7202, 0.818], ["O", "1a", 0.8943, 0.3818, 0.5773]], "relaxed_in": "r²SCAN", "starting_structure": "a calculated one from the Materials Project"}, "ground_state": {"method": "r²SCAN", "program": "dft", "energy_above_hull_meV_per_atom": 92, "magnetic_order": "antiferromagnetic"}, "notes_on_the_results": {"notes": ["In the calculated order, spins are parallel out to 3.43 Å, and opposed in all of the Ag1–Ag2 pairs at 3.60 Å and in all of the Ag2–Ag3 pairs at 3.63 Å. An element's sites are numbered as they come in the structure. The real crystal's pattern can be another.", "It isn't an altermagnet, since a translation takes one spin's atoms to the other's, which makes the two spins' bands the same at every k-point. None of the orders that were searched is one.", "The remaining notes are on the crystal's structure and ground state.", "The crystal's relaxation began in space group R3 with 13 atoms in the primitive cell, and didn't keep that symmetry.", "Another structure of this formula, one built by analogy with a form of Cr₃P₂O₈, in space group P2_1/c, lies 70 meV per atom below the crystal.", "Without a U, the gap in r²SCAN of a compound with moments on an open d shell can be several times too narrow."]}}